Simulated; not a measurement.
{"formula": "RbHfF5", "space_group": "Cmce", "property": "infrared spectrum", "method": {"name": "r²SCAN, from the harmonic vibrations at Γ and the Born charges", "program": "dft", "known_error": "In our tests of r²SCAN on 200 measured infrared and Raman lines of 41 crystals, half of the frequencies were within 1.6% and nine in ten within 7%, soft ones worst, but no intensity was compared with a measurement."}, "notes": ["By symmetry, the optical modes are 11Ag + 10B1g + 10B2g + 11B3g, seen in Raman spectra alone; 12B1u + 12B2u + 7B3u, seen in infrared spectra alone; and 8Au, seen in neither.", "Only a few kinds of bond are examined in naming a mode's motion, so it may also stretch others.", "The lines are at their harmonic, transverse frequencies. Stability away from Γ wasn't calculated. Intensities are areas, averaged over directions and for a mole of the formula as it's written. A relative one has the largest as 100, and is null where symmetry forbids the line. Brackets give the direction of the field that is absorbed. Only the main shares of the kinetic energy are given.", "The values leave out spin–orbit coupling.", "The remaining notes are on the crystal's structure and ground state.", "The gap of a halide in r²SCAN is typically 25 to 35% too narrow, by our tests."], "values": {"infrared_active_lines": 31, "strongest_line_cm-1": 461, "its_intensity_km_per_mol": 382, "total_intensity_km_per_mol": 1798, "highest_polar_longitudinal_frequency_cm-1": 590, "lines": [{"frequency_cm-1": 35, "symmetry": "B1g", "relative_intensity": null, "raman_active": true, "kinetic_energy": "F 43%, Rb 29%, Hf 28%"}, {"frequency_cm-1": 51, "symmetry": "B2g", "relative_intensity": null, "raman_active": true, "kinetic_energy": "F 64%, Hf 31%"}, {"frequency_cm-1": 52, "symmetry": "B1u (∥ c)", "relative_intensity": 0, "raman_active": false, "kinetic_energy": "Rb 86%"}, {"frequency_cm-1": 55, "symmetry": "B1g", "relative_intensity": null, "raman_active": true, "kinetic_energy": "Rb 71%, F 25%"}, {"frequency_cm-1": 58, "symmetry": "B2u (∥ b)", "relative_intensity": 2, "raman_active": false, "kinetic_energy": "Rb 72%, Hf 20%"}, {"frequency_cm-1": 59, "symmetry": "B1u (∥ c)", "relative_intensity": 2, "raman_active": false, "kinetic_energy": "Rb 85%"}, {"frequency_cm-1": 64, "symmetry": "Au", "relative_intensity": null, "raman_active": false, "kinetic_energy": "Rb 77%"}, {"frequency_cm-1": 69, "symmetry": "B2g", "relative_intensity": null, "raman_active": true, "kinetic_energy": "Rb 88%"}, {"frequency_cm-1": 69, "symmetry": "B1g", "relative_intensity": null, "raman_active": true, "kinetic_energy": "Rb 85%, F 15%"}, {"frequency_cm-1": 76, "symmetry": "B3g", "relative_intensity": null, "raman_active": true, "kinetic_energy": "Rb 96%"}, {"frequency_cm-1": 78, "symmetry": "Ag", "relative_intensity": null, "raman_active": true, "kinetic_energy": "Rb 97%"}, {"frequency_cm-1": 80, "symmetry": "B2g", "relative_intensity": null, "raman_active": true, "kinetic_energy": "Rb 90%"}, {"frequency_cm-1": 86, "symmetry": "B2u (∥ b)", "relative_intensity": 0, "raman_active": false, "kinetic_energy": "Rb 99%"}, {"frequency_cm-1": 89, "symmetry": "B3u (∥ a)", "relative_intensity": 13, "raman_active": false, "kinetic_energy": "Rb 73%, F 17%"}, {"frequency_cm-1": 96, "symmetry": "Au", "relative_intensity": null, "raman_active": false, "kinetic_energy": "F 99%"}, {"frequency_cm-1": 104, "symmetry": "B1g", "relative_intensity": null, "raman_active": true, "kinetic_energy": "F 85%"}, {"frequency_cm-1": 108, "symmetry": "B2g", "relative_intensity": null, "raman_active": true, "kinetic_energy": "F 85%"}, {"frequency_cm-1": 108, "symmetry": "Ag", "relative_intensity": null, "raman_active": true, "kinetic_energy": "Hf 66%, F 33%"}, {"frequency_cm-1": 112, "symmetry": "Au", "relative_intensity": null, "raman_active": false, "kinetic_energy": "F 89%"}, {"frequency_cm-1": 124, "symmetry": "Au", "relative_intensity": null, "raman_active": false, "kinetic_energy": "Hf 67%, F 21%"}, {"frequency_cm-1": 135, "symmetry": "B1u (∥ c)", "relative_intensity": 13, "raman_active": false, "kinetic_energy": "Hf 53%, F 44%"}, {"frequency_cm-1": 136, "symmetry": "B2u (∥ b)", "relative_intensity": 13, "raman_active": false, "kinetic_energy": "Hf 52%, F 45%"}, {"frequency_cm-1": 138, "symmetry": "B1g", "relative_intensity": null, "raman_active": true, "kinetic_energy": "F 53%, Hf 42%"}, {"frequency_cm-1": 142, "symmetry": "B2g", "relative_intensity": null, "raman_active": true, "kinetic_energy": "F 51%, Hf 43%"}, {"frequency_cm-1": 151, "symmetry": "B3u (∥ a)", "relative_intensity": 0, "raman_active": false, "kinetic_energy": "F 100%"}, {"frequency_cm-1": 156, "symmetry": "Ag", "relative_intensity": null, "raman_active": true, "kinetic_energy": "F 69%, Hf 31%"}, {"frequency_cm-1": 160, "symmetry": "Ag", "relative_intensity": null, "raman_active": true, "kinetic_energy": "Hf 73%, F 25%"}, {"frequency_cm-1": 161, "symmetry": "B3g", "relative_intensity": null, "raman_active": true, "kinetic_energy": "F 52%, Hf 46%"}, {"frequency_cm-1": 163, "symmetry": "B1u (∥ c)", "relative_intensity": 5, "raman_active": false, "kinetic_energy": "F 93%"}, {"frequency_cm-1": 165, "symmetry": "B2u (∥ b)", "relative_intensity": 4, "raman_active": false, "kinetic_energy": "F 93%"}, {"frequency_cm-1": 187, "symmetry": "Ag", "relative_intensity": null, "raman_active": true, "kinetic_energy": "F 95%"}, {"frequency_cm-1": 188, "symmetry": "B3u (∥ a)", "relative_intensity": 0, "raman_active": false, "kinetic_energy": "F 92%"}, {"frequency_cm-1": 192, "symmetry": "B3g", "relative_intensity": null, "raman_active": true, "kinetic_energy": "Hf 67%, F 33%"}, {"frequency_cm-1": 192, "symmetry": "B1g", "relative_intensity": null, "raman_active": true, "kinetic_energy": "F 99%"}, {"frequency_cm-1": 194, "symmetry": "B2g", "relative_intensity": null, "raman_active": true, "kinetic_energy": "F 98%"}, {"frequency_cm-1": 206, "symmetry": "B1u (∥ c)", "relative_intensity": 60, "raman_active": false, "kinetic_energy": "F 80%, Hf 20%"}, {"frequency_cm-1": 206, "symmetry": "B2u (∥ b)", "relative_intensity": 66, "raman_active": false, "kinetic_energy": "F 78%, Hf 22%"}, {"frequency_cm-1": 209, "symmetry": "B3u (∥ a)", "relative_intensity": 0, "raman_active": false, "kinetic_energy": "F 100%"}, {"frequency_cm-1": 216, "symmetry": "B3g", "relative_intensity": null, "raman_active": true, "kinetic_energy": "F 62%, Hf 37%"}, {"frequency_cm-1": 229, "symmetry": "Ag", "relative_intensity": null, "raman_active": true, "kinetic_energy": "F 84%, Hf 16%"}, {"frequency_cm-1": 230, "symmetry": "B3g", "relative_intensity": null, "raman_active": true, "kinetic_energy": "F 85%"}, {"frequency_cm-1": 240, "symmetry": "B1u (∥ c)", "relative_intensity": 7, "raman_active": false, "kinetic_energy": "F 70%, Hf 29%"}, {"frequency_cm-1": 241, "symmetry": "B2g", "relative_intensity": null, "raman_active": true, "kinetic_energy": "F 98%"}, {"frequency_cm-1": 242, "symmetry": "B2u (∥ b)", "relative_intensity": 5, "raman_active": false, "kinetic_energy": "F 73%, Hf 27%"}, {"frequency_cm-1": 243, "symmetry": "B1g", "relative_intensity": null, "raman_active": true, "kinetic_energy": "F 98%"}, {"frequency_cm-1": 263, "symmetry": "B2u (∥ b)", "relative_intensity": 10, "raman_active": false, "kinetic_energy": "F 86%"}, {"frequency_cm-1": 265, "symmetry": "B1u (∥ c)", "relative_intensity": 12, "raman_active": false, "kinetic_energy": "F 89%"}, {"frequency_cm-1": 274, "symmetry": "Au", "relative_intensity": null, "raman_active": false, "kinetic_energy": "F 97%"}, {"frequency_cm-1": 287, "symmetry": "Au", "relative_intensity": null, "raman_active": false, "kinetic_energy": "F 99%"}, {"frequency_cm-1": 296, "symmetry": "B3u (∥ a)", "relative_intensity": 6, "raman_active": false, "kinetic_energy": "F 90%"}, {"frequency_cm-1": 296, "symmetry": "B1g", "relative_intensity": null, "raman_active": true, "kinetic_energy": "F 97%"}, {"frequency_cm-1": 297, "symmetry": "B2g", "relative_intensity": null, "raman_active": true, "kinetic_energy": "F 98%"}, {"frequency_cm-1": 309, "symmetry": "B3g", "relative_intensity": null, "raman_active": true, "kinetic_energy": "F 92%"}, {"frequency_cm-1": 312, "symmetry": "B3g", "relative_intensity": null, "raman_active": true, "kinetic_energy": "F 94%"}, {"frequency_cm-1": 336, "symmetry": "B3u (∥ a)", "relative_intensity": 9, "raman_active": false, "kinetic_energy": "F 95%", "motion": "stretches Hf–F"}, {"frequency_cm-1": 347, "symmetry": "Au", "relative_intensity": null, "raman_active": false, "kinetic_energy": "F 95%"}, {"frequency_cm-1": 355, "symmetry": "B1u (∥ c)", "relative_intensity": 0, "raman_active": false, "kinetic_energy": "F 99%"}, {"frequency_cm-1": 355, "symmetry": "B2u (∥ b)", "relative_intensity": 0, "raman_active": false, "kinetic_energy": "F 100%"}, {"frequency_cm-1": 392, "symmetry": "B1u (∥ c)", "relative_intensity": 7, "raman_active": false, "kinetic_energy": "F 96%", "motion": "stretches Hf–F"}, {"frequency_cm-1": 396, "symmetry": "Ag", "relative_intensity": null, "raman_active": true, "kinetic_energy": "F 99%"}, {"frequency_cm-1": 406, "symmetry": "B2u (∥ b)", "relative_intensity": 7, "raman_active": false, "kinetic_energy": "F 97%", "motion": "stretches Hf–F"}, {"frequency_cm-1": 412, "symmetry": "B1g", "relative_intensity": null, "raman_active": true, "kinetic_energy": "F 99%", "motion": "stretches Hf–F"}, {"frequency_cm-1": 414, "symmetry": "B2g", "relative_intensity": null, "raman_active": true, "kinetic_energy": "F 100%", "motion": "stretches Hf–F"}, {"frequency_cm-1": 417, "symmetry": "Ag", "relative_intensity": null, "raman_active": true, "kinetic_energy": "F 99%", "motion": "stretches Hf–F"}, {"frequency_cm-1": 434, "symmetry": "B3g", "relative_intensity": null, "raman_active": true, "kinetic_energy": "F 86%", "motion": "stretches Hf–F"}, {"frequency_cm-1": 455, "symmetry": "B1g", "relative_intensity": null, "raman_active": true, "kinetic_energy": "F 86%", "motion": "stretches Hf–F"}, {"frequency_cm-1": 455, "symmetry": "B3g", "relative_intensity": null, "raman_active": true, "kinetic_energy": "F 98%", "motion": "stretches Hf–F"}, {"frequency_cm-1": 461, "symmetry": "B3u (∥ a)", "relative_intensity": 100, "raman_active": false, "kinetic_energy": "F 81%, Hf 19%", "motion": "stretches Hf–F"}, {"frequency_cm-1": 465, "symmetry": "B1u (∥ c)", "relative_intensity": 32, "raman_active": false, "kinetic_energy": "F 97%", "motion": "stretches Hf–F"}, {"frequency_cm-1": 466, "symmetry": "B2u (∥ b)", "relative_intensity": 56, "raman_active": false, "kinetic_energy": "F 97%", "motion": "stretches Hf–F"}, {"frequency_cm-1": 474, "symmetry": "B1u (∥ c)", "relative_intensity": 31, "raman_active": false, "kinetic_energy": "F 98%", "motion": "stretches Hf–F"}, {"frequency_cm-1": 476, "symmetry": "Ag", "relative_intensity": null, "raman_active": true, "kinetic_energy": "F 97%", "motion": "stretches Hf–F"}, {"frequency_cm-1": 483, "symmetry": "Ag", "relative_intensity": null, "raman_active": true, "kinetic_energy": "F 99%", "motion": "stretches Hf–F"}, {"frequency_cm-1": 485, "symmetry": "B3g", "relative_intensity": null, "raman_active": true, "kinetic_energy": "F 96%", "motion": "stretches Hf–F"}, {"frequency_cm-1": 488, "symmetry": "Au", "relative_intensity": null, "raman_active": false, "kinetic_energy": "F 85%", "motion": "stretches Hf–F"}, {"frequency_cm-1": 489, "symmetry": "B2u (∥ b)", "relative_intensity": 6, "raman_active": false, "kinetic_energy": "F 97%", "motion": "stretches Hf–F"}, {"frequency_cm-1": 493, "symmetry": "B2g", "relative_intensity": null, "raman_active": true, "kinetic_energy": "F 86%", "motion": "stretches Hf–F"}, {"frequency_cm-1": 533, "symmetry": "Ag", "relative_intensity": null, "raman_active": true, "kinetic_energy": "F 99%", "motion": "stretches Hf–F"}, {"frequency_cm-1": 584, "symmetry": "B1u (∥ c)", "relative_intensity": 0, "raman_active": false, "kinetic_energy": "F 99%", "motion": "stretches Hf–F"}, {"frequency_cm-1": 588, "symmetry": "B2u (∥ b)", "relative_intensity": 0, "raman_active": false, "kinetic_energy": "F 99%", "motion": "stretches Hf–F"}, {"frequency_cm-1": 625, "symmetry": "B3g", "relative_intensity": null, "raman_active": true, "kinetic_energy": "F 100%", "motion": "stretches Hf–F"}]}, "structure": {"cell": {"a": 13.326, "b": 7.921, "c": 7.917}, "sites": [["Rb", "8d", 0.2033, 0, 0], ["Hf", "8f", 0, 0.1621, 0.3385], ["F", "8d", 0.4121, 0, 0], ["F", "8f", 0, 0.063, 0.7907], ["F", "8f", 0, 0.2096, 0.0643], ["F", "16g", 0.1443, 0.2142, 0.2895]], "relaxed_in": "r²SCAN", "starting_structure": "a measured one from the Crystallography Open Database"}, "ground_state": {"method": "r²SCAN", "program": "dft", "energy_above_hull_meV_per_atom": 0, "magnetic_order": "none"}, "notes_on_the_results": {"notes": ["The Born charges, as means over directions and each element's atoms, are 1.27 for Rb, 4.66 for Hf and −1.19 for F. A line's dipole needn't follow from the mean Born charges, since their principal values run from −2.44 to −0.60 for F.", "The remaining notes are on the crystal's structure and ground state.", "The crystal's relaxation began in space group P2_1/c with 28 atoms in the primitive cell, and ended within 0.03 Å of the higher symmetry of space group Cmce."]}, "run_times": {"this_property": ["r²SCAN DFPT Γ-point phonons, permittivity and Born charges with their ground state (28 atoms, 3×3×3 k-mesh, further k-points of its own for the field's response): 77 s on 16 vCPUs (AMD EPYC)."]}}